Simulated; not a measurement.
{"formula": "Fr4Mn3F10", "space_group": "I4/mmm", "property": "magnetic ordering temperature, exchange couplings and magnons", "method": {"name": "r²SCAN+U (U = 1.7 eV on Mn) fit to collinear orders' energies, with a classical Monte Carlo", "program": "The DFT code and UppASD 6.0.2", "known_error": "On oxides and fluorides with a U it was mostly too low, and came within a quarter of the measured ordering temperature for 7 of 9 in our first test but only 1 of 11 in a second, where it gave 0.1 to 2 times the measured one, and it was far too high for a ferromagnetic iodide."}, "notes": ["The couplings are from the energies of collinear orders, with the relaxed crystal held. 14 runs were made, in cells of up to 34 atoms. The k-meshes have 24 to 49 points.", "The Curie–Weiss temperature is much rougher than an ordering temperature, and can have the wrong sign where couplings compete.", "A coupling's neighbours are the number of such pairs that an atom of its first site has, on average.", "With the same couplings, quantum spins S would have mean-field and Curie–Weiss temperatures (S + 1)/S times as large as these classical ones.", "With a U the couplings and magnons may still be too strong. Classical spins order too low, which can hide that in the temperature.", "An element's sites are numbered as they come in the structure.", "The values leave out spin–orbit coupling.", "The remaining notes are on the crystal's structure and ground state.", "Nearly all the compounds of Fr from which the hull is built are copies of like elements' compounds, so a missing competing phase is likelier than usual.", "In our tests on five chlorides and bromides, the gap in r²SCAN with a U was up to 1.5 eV too narrow. We have tested no fluoride, whose gap may be several eV too narrow.", "r²SCAN+U can choose the wrong magnetic order, or give one to a crystal that really has none."], "caution": "Some of these results are doubtful; see the notes after them.", "values": {"neel_temperature_K": 37, "mean_field_temperature_K": 64, "curie_weiss_temperature_K": -69, "model_keeps_the_order": true, "magnon_bandwidth_meV": 6.6, "fastest_magnon_speed_km_per_s": 2.8, "mean_spins_with_what_they_induce_μB": {"Mn1": 5.0, "Mn2": 5.0}, "chief_couplings": [{"pair": "Mn1–Mn2", "distance_Å": 4.37, "neighbours": 2, "spins": "opposed", "J_meV": -2.71}, {"pair": "Mn1–Mn2", "distance_Å": 6.19, "neighbours": 8, "spins": "parallel", "J_meV": -0.08}, {"pair": "Mn1–Mn1", "distance_Å": 4.38, "neighbours": 4, "spins": "opposed", "J_meV": -3.11}, {"pair": "Mn1–Mn1", "distance_Å": 6.2, "neighbours": 4, "spins": "parallel", "J_meV": -0.07}, {"pair": "Mn2–Mn2", "distance_Å": 4.38, "neighbours": 4, "spins": "opposed", "J_meV": -3.52}, {"pair": "Mn2–Mn2", "distance_Å": 6.2, "neighbours": 4, "spins": "parallel", "J_meV": -0.07}]}, "structure": {"cell": {"a": 4.384, "c": 32.681}, "sites": [["Fr", "4e", 0, 0, 0.2966], ["Fr", "4e", 0, 0, 0.4326], ["Mn", "2a", 0, 0, 0], ["Mn", "4e", 0, 0, 0.1337], ["F", "4c", 0, 0.5, 0], ["F", "4e", 0, 0, 0.0667], ["F", "4e", 0, 0, 0.1974], ["F", "8g", 0, 0.5, 0.1351]], "relaxed_in": "r²SCAN+U (U = 1.7 eV on Mn)", "starting_structure": "a guess, made by putting other elements into another crystal's structure, with its cell estimated from like compounds, by learned potentials and a fit to DFT's volumes"}, "ground_state": {"method": "r²SCAN+U", "program": "dft", "energy_above_hull_meV_per_atom": 10, "magnetic_order": "antiferromagnetic"}, "notes_on_the_results": {"notes": ["They are fitted to E = −Σ J e·e over pairs of unit vectors, so a positive J favours parallel spins. There are 8 couplings, out to 8.2 Å, which take in those of longer bonds. Of the couplings, 2 are too small to tell from none, and taken as none. The fit misses the energies by 0.02 meV per spin, where those energies span 17 meV per spin.", "All of one atom's couplings add up to: Mn1 +16.9, Mn2 +16.2 meV. In such a sum each counts as positive where it favours this order. In the model, parallel spins lie 17 meV per spin above this order, with the structure held.", "In the model this order is stable against every small turn, so no spiral, canting or other order lies lower.", "In one direction its order has next to no stiffness, since its layers or chains are hardly coupled or since couplings cancel, and a lone layer or chain of such spins never quite orders. So the Monte Carlo's figure is only an estimate: the temperature at which the order spreads across the finite sample that was simulated, or across one of its layers. Whether and where the real crystal orders would depend on its anisotropy and on quantum fluctuations, which are left out.", "The magnons are from linear spin-wave theory without anisotropy. The long waves' speed in the slowest direction couldn't be settled."]}, "run_times": {"this_property": ["r²SCAN+U single point, 11 runs (34 atoms, spin-polarised): from 39 s to 1.9 min (both of those: 24 k-points) on 16 vCPUs, summing to 14 min.", "r²SCAN+U single point, 3 runs (17 atoms, 49 k-points, spin-polarised): 77 s to 2.3 min each on 4 vCPUs (Intel Xeon), summing to 5.5 min.", "UppASD, classical Heisenberg Monte Carlo temperature scan with the model's ground state and spin waves (6 spins and 44 couplings per cell, supercells of some thousands of spins): 34 s on 16 vCPUs (AMD EPYC).", "Together these used 4.3 vCPU-hours."]}}